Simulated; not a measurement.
{"formula": "SrCu(SeO4)2", "space_group": "P-1", "property": "relaxed structure and formation energy", "method": {"name": "r²SCAN+U (U = 3 eV on Cu)", "program": "dft", "known_error": "On oxides, oxysalts and halides of mono- and divalent Cu in our tests, each left out of the fit of its elements' energies, it missed measured formation enthalpies by 0.02 eV per atom on average. Its competing phases and elements may have used any of our builds. Put on one zero, their energies agreed within 0.13 meV per atom in nine of ten, but about one magnetic run in fifty ended in another state."}, "notes": ["A learned potential took the relaxation's first steps, and DFT finished it. No distortion of lower symmetry was looked for, except any that an order of spins or orbitals brings, so the crystal may be unstable against one.", "The hull is built from a list of measured and predicted phases of these elements, in the same method. Most of those were relaxed by a learned potential and then loosely by DFT, which in a few left the potential's cell as it was.", "The energies of the metals with a U, and of O₂, F₂ and Cl₂, each have a shift that is fitted to measured formation enthalpies.", "A label such as O1 counts that element's sites, in the structure's order.", "The formation energy is relative to fcc Sr (ferromagnetic in r²SCAN, unlike the real metal; the moments lower that metal by about 8 meV per Sr atom), Cu's fitted energy, trigonal Se and O₂'s fitted energy.", "Our list of phases has no other structure of this formula, so none was compared.", "In our tests on ten oxides and oxychlorides of divalent Cu, the gap in r²SCAN with a U missed measured ones by 0.4 eV on average, and was from 1.0 too narrow to 0.4 too wide.", "r²SCAN+U can choose the wrong magnetic order, or give one to a crystal that really has none.", "With a U, an order of the d orbitals can distort a crystal far more than it really does."], "caution": "Some of these results are doubtful; see the notes after them.", "structure": {"cell": {"a": 4.882, "b": 4.914, "c": 7.76, "alpha": 75.28, "beta": 71.75, "gamma": 61.65}, "sites": [["Sr", "1a", 0, 0, 0], ["Cu", "1h", 0.5, 0.5, 0.5], ["Se", "2i", 0.2258, 0.2578, 0.2659], ["O", "2i", 0.1184, 0.4473, 0.6616], ["O", "2i", 0.2023, 0.9249, 0.3144], ["O", "2i", 0.3098, 0.3318, 0.0408], ["O", "2i", 0.4706, 0.7606, 0.6707]], "relaxed_in": "r²SCAN+U (U = 3 eV on Cu)", "before_relaxation": {"source": "a calculated one from the Alexandria database", "space_group": "R-3", "cell": {"a": 5.004, "c": 22.289}, "sites": [["Sr", "3a", 0, 0, 0], ["Cu", "3b", 0, 0, 0.5], ["Se", "6c", 0, 0, 0.2438], ["O", "6c", 0, 0, 0.3192], ["O", "18f", 0.002, 0.3249, 0.2235]]}}, "values": {"formation_energy_eV_per_atom": -1.314, "energy_above_hull_meV_per_atom": 64, "band_gap_eV": 2.32, "gap_is_direct": false, "least_direct_gap_eV": 2.36, "density_g_per_cm3": 4.7, "volume_Å3_per_atom": 12.86, "magnetic_order": "ferromagnetic", "kind_of_order_is_decided_in_this_method": false, "net_moment_μB_per_formula_unit": 1.0, "dimensions_of_bonding": 3, "is_polar": false, "nearest_neighbours_Å": {"Se–O": 1.63, "Cu–O": 1.99, "Sr–O": 2.79}, "neighbours": {"Sr": "12 O at 2.79 to 3.06 Å [SrO₁₂ cuboctahedron]", "Cu": "6 O (2 at 1.99, 2 at 2.00 and 2 at 2.33 Å) [CuO₆ octahedron, uneven bonds, angles 86 to 94°]", "Se": "4 O (1 at 1.63, 1 at 1.65 and 2 at 1.66 Å) [SeO₄ tetrahedron, angles 105 to 113°]", "O1 and O4": "1 Se at 1.66 Å, 1 Cu at 1.99 to 2.00 Å (Se–O–Cu 124 to 126°) and 1 Sr at 2.91 to 3.06 Å", "O2": "1 Se at 1.63 Å, 1 Cu at 2.33 Å (Se–O–Cu 123°) and 1 Sr at 2.79 Å", "O3": "1 Se at 1.65 Å and 3 Sr (1 at 2.82, 1 at 2.87 and 1 at 2.91 Å)"}, "shortest_distances_of_other_pairs_Å": {"Sr–Se": 3.34}, "lowest_mixture_of_other_formulas": [{"formula": "CuSeO4", "space_group": "Pnma", "share_of_atoms": 0.5, "formation_energy_eV_per_atom": -0.8, "structure_is_from": "the Materials Project"}, {"formula": "SrSeO4", "space_group": "P2_1/c", "share_of_atoms": 0.5, "formation_energy_eV_per_atom": -1.955, "structure_is_from": "the Materials Project"}], "energy_above_that_mixture_meV_per_atom": 64}, "notes_on_the_results": {"notes": ["Another state ties with parallel spins, which are shown by convention.", "The lowest orders that were compared lie within 1 meV per magnetic atom of each other, so in this method the crystal would order only below about 10 K, if at all, unless other pairs of spins couple more strongly.", "The crystal's relaxation began in space group R-3 with 12 atoms in the primitive cell, and didn't keep that symmetry.", "Through its 12 O, Sr shares edges with 6 Sr and 6 Se, and corners with 6 Cu. Through its 6 O, Cu shares corners with 6 Sr and 6 Se. Through its 4 O, Se shares edges with 3 Sr, and corners with 3 Cu.", "The magnetic order is undecided, since the lowest states are too close to rank with confidence.", "The gap depends on the order: in r²SCAN+U and on the same k-points, another state, with opposed spins and no net moment, has a gap that is 0.13 eV wider.", "Occupations of the d shells' natural orbitals, out of 1 for each spin, with U = 3 eV on Cu: Cu, majority 1.00 × 2, 0.99 × 3 and minority 1.00 × 2, 0.99 × 2, 0.26.", "The electrons with a U may settle in several states, and this is the lowest that a search found in this cell. The orbitals with a U have less symmetry than the starting structure, and the atoms were free to follow.", "The band gap is indirect, from the zone-boundary point k = (0, 0.5, 0) to a point near k = (0.19, 0.34, −0.26). Both edges of the gap belong to the minority spin. The least direct gap within one spin lies at a point near k = (0.11, 0.5, −0.22). Here k is in the reciprocal axes of the conventional cell."]}, "run_times": {"relaxation_and_ground_state": ["The learned potential PET-MAD, first guess at the structure, which DFT may not use (12 atoms): 10 s on 4 vCPUs (AMD EPYC).", "r²SCAN+U single point (12 atoms, 81 k-points, spin-polarised): 25 s on 4 vCPUs (AMD EPYC).", "r²SCAN+U search for the lowest filling of the orbitals, 3 runs (12 atoms, spin-polarised, light settings): from 9 s (18 k-points) to 61 s (25 k-points) on 4 vCPUs (AMD EPYC), summing to 84 s.", "r²SCAN+U single point, 16 runs (12 atoms): from 11 s (75 k-points, light settings) to 28 s (80 k-points, spin-polarised, light settings) on 4 vCPUs, summing to 5.8 min.", "r²SCAN+U single point, 9 runs (spin-polarised): from 9 s (24 atoms, 40 k-points, light settings) to 32 s (24 atoms, 128 k-points) on 16 vCPUs (AMD EPYC), summing to 2.1 min.", "r²SCAN+U relaxation, 2 runs (12 atoms, spin-polarised): 21 s (75 k-points, 11 steps) and 24 s (81 k-points, 14 steps) on 16 vCPUs (AMD EPYC).", "r²SCAN+U single point with band energies, 3 runs (12 atoms, 256 k-points, spin-polarised): from 19 s (bands at 38 k-points) to 25 s (bands at 230 k-points) on 16 vCPUs (AMD EPYC), summing to 63 s.", "Together these used 94 vCPU-minutes."]}}